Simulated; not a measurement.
{"step": "SiFI2* → SiFI* + I*", "face": "tetragonal MoSi₂(112)", "about": "Part of a network of reactions for the thermal atomic layer deposition of MoSi2 on itself. The slab was cut from the crystal at rev-vdW-DF2's lattice (a = 3.215, c = 7.867 Å), and is 8.3 Å thick, with its lowest 57% of atoms held and Si outermost. In rev-vdW-DF2 it had the lowest surface energy of 19 endings of 9 low-index faces that aren't polar, each in its smallest cell, at chemical potentials midway between those of the film's equilibria with its two neighbouring solids. In rev-vdW-DF2's tests of this slab with Cl, CO and an adatom, a finer k-mesh than the energies' moved an energy of adsorption by up to 0.02 eV (1.8%), a wider cell (where the site was the same) by 0.03 eV (2.3%), and more held layers by 0.09 eV (7.4%), where the percentages are of those energies' mean size. Its outer atoms shift off their symmetric places, in patterns that lie within 0.02 eV a cell of one another. The film is taken to be this form of the crystal, though it may grow in another, or be amorphous.", "method": "Plane-wave PAW DFT in our DFT code. rev-vdW-DF2 made the structures and vibrations, from starts that learned potentials proposed, and r²SCAN+rVV10, optB88-vdW and RPBE are single points on those structures. optB88-vdW is close kin to rev-vdW-DF2, so their agreement shows little, and RPBE has no dispersion, so it binds large fragments too weakly. A star marks what is adsorbed. Each fragment is alone in its cell on a clean face, where a film that grows is crowded and rough. Energies are electronic, with no zero-point energy unless they say so. The slab is Mo24Si60, with its lowest 48 atoms held, in a cell of 1.24 nm² by 25 Å, with a dipole correction. Its k-mesh is 2×2 shifted for structures and 3×3 for energies, which are extrapolated from a Gaussian smearing of 0.2 eV. Each energy had a search for lower electronic states. rev-vdW-DF2's also tested for a magnet, and the other methods have spin only where it found one. Wavenumbers are with the slab held still, so by the reduced mass the stretch of a bond to one of its atoms is too low, by up to about half where that atom is much the lighter. Reactants and products are each at their lowest found, and apart, from runs that aren't among those timed here. Atoms count as bonded within 1.22 times the sum of their covalent radii plus 0.1 Å, and hollows of different stacking aren't told apart.", "search": "The learned potential PET-MAD began 18 scans and 40 guesses with the bonds half made, and refined the lowest, which it also tried at 24 other places. Another learned potential climbed from 32 copies of the lowest tops. DFT tried 2 of the lowest paths, and a lower one may exist. Moves between sites and conformers are taken to be faster than the step. One calculator jumped between all these structures, which is the likely cause of any warning on its trajectory's energy.", "known_errors": ["Against 15 barriers of small molecules on Ru, Rh, Ir and NiAl, derived from measurements (three are those of functionals that match molecular beams, one of them RPBE), the mean absolute error was 0.41 eV (46% of the mean size) in rev-vdW-DF2, 0.50 (55%) in r²SCAN+rVV10, 0.35 (39%) in optB88-vdW and 0.16 (18%) in RPBE. On average rev-vdW-DF2 put the 7 from the gas 0.56 eV (77%) too low, the 5 splittings on the surface 0.29 eV (31%) too low and the 3 recombinations 0.28 eV (22%) too high. In rev-vdW-DF2, 29 differences between them of over 0.2 eV (0.87 on average) were 58% off, and 86% had the right sign. So rev-vdW-DF2 missed our pass mark (0.2 eV and 25%, with differences under 50% off and 85% right in sign). RPBE met it. Trends between faces are barely tested. No measured case had a halogen, a precursor or a large ligand, or was on Mo or a silicide.", "A random 162 steps were searched again on PET-MAD alone, about three times as hard and from another seed. In rev-vdW-DF2 its top was over 0.1 eV lower (about 14% of a typical barrier) in 24, and that much higher in 11. Only 10 of the lower ones were converged saddles that lead to the products, and those were at most 0.5 eV lower.", "As a test of the program alone, VASP made r²SCAN+rVV10 single points on the same structures for 1099 steps of smaller fragments without spin. Its barriers differed from our DFT code's by a mean 0.004 eV (0.6% of their mean size), and by at most 0.03."], "outcome": "The top is a saddle that was converged on DFT's forces, with a negative curvature along its mode. DFT relaxations from its two sides gave the structures before and after it. Those could stop at 0.05 eV/Å, so either may be a shelf and no true minimum.", "top_above_the_reactants_eV": {"rev-vdW-DF2": 0.04, "r²SCAN+rVV10": 0.05, "optB88-vdW": 0.03, "RPBE": 0.05, "range": "0.02 eV, of values near zero (0.02 eV without RPBE)"}, "reaction_energy_eV": {"rev-vdW-DF2": -0.3, "r²SCAN+rVV10": -0.37, "optB88-vdW": -0.36, "RPBE": -0.44, "range": "0.14 eV, 38% of their mean size (0.07 eV without RPBE)", "signs": "agree"}, "rates": {"about": "By transition-state theory, at kT/h over the highest in free energy of the top and the two sides, with no tunnelling, diffusion or count of equivalent paths. Where two fragments meet, a constant is per site, and is to be multiplied by both coverages. The adsorbate's atoms vibrate harmonically on a rigid slab, with imaginary modes and those under 50 cm⁻¹ raised to that, which understates the entropy of what is loosely bound.", "°C": [200, 300, 400], "forward": {"rev-vdW-DF2_zero_point_change_to_the_top_eV": -0.01, "rev-vdW-DF2_prefactor_over_the_top_at_300_°C_per_s": "2.4e+12", "log10_rate_constant_per_s": {"rev-vdW-DF2": [12.0, 12.1, 12.2], "r²SCAN+rVV10": [11.9, 12.0, 12.1], "optB88-vdW": [12.1, 12.2, 12.2], "RPBE": [11.9, 12.0, 12.1], "range": [0.2, 0.2, 0.1], "range_without_RPBE": [0.2, 0.2, 0.1]}}, "backward": {"rev-vdW-DF2_zero_point_change_to_the_top_eV": -0.01, "rev-vdW-DF2_prefactor_over_the_top_at_300_°C_per_s": "2.3e+12", "log10_rate_constant_per_s": {"rev-vdW-DF2": [8.9, 9.5, 10.0], "r²SCAN+rVV10": [8.0, 8.8, 9.3], "optB88-vdW": [8.3, 9.0, 9.6], "RPBE": [7.3, 8.2, 8.8], "range": [1.6, 1.3, 1.2], "range_without_RPBE": [0.9, 0.7, 0.7]}}}, "in_rev-vdW-DF2": {"apart": {"SiFI2*": "Si to 1 Mo and 2 Si; I to 1 Si (×2)", "SiFI*": "Si to 1 Mo and 1 Si", "I*": "I to 1 Si"}, "along_the_path": {"before": {"eV_against_the_top_on_the_structures_mesh": -0.04, "parting_Si2–I4_Å": 2.7, "bonded": "Si to 1 Mo and 2 Si; I to 1 Si (×2)"}, "top": {"eV_against_the_top_on_the_structures_mesh": 0.0, "parting_Si2–I4_Å": 3.08, "bonded": "Si to 1 Mo and 2 Si; I to 1 Si (×2)"}, "after": {"eV_against_the_top_on_the_structures_mesh": -0.05, "parting_Si2–I4_Å": 3.63, "bonded": "Si to 1 Mo and 2 Si; I to 1 Si (×2)"}}, "at_the_top": {"bonds_to_the_slab_Å": {"Si2–Mo(s)": [2.42], "Si2–Si(s)": [2.58, 2.88], "I3–Si(s)": [2.92], "I4–Si(s)": [2.6]}, "own_bonds_Å": {"F1–Si2": 1.62, "Si2–I3": 2.57, "Si2–I4": 3.08}, "bader_charge_e": -0.44, "bader_charges_e": {"F1": -0.87, "Si2": 1.19, "I3": -0.36, "I4": -0.4}, "work_function_eV": {"clean": 4.58, "with_it": 4.6}, "d_band_centre_of_the_bonded_atoms_when_clean_eV": -0.28, "largest_move_of_a_slab_atom_Å": 0.39, "wavenumbers_cm-1": "12i 26 34 44 82 95 129 171 181 199 349 805", "structure_Å": "F1 0.00 0.00 2.08; Si2 1.30 -0.45 1.23; I3 3.15 0.41 2.79; I4 0.71 -3.12 2.65; Mo(s) 1.76 -1.07 -1.06; Si(s) 0.94 1.43 -0.49; Si(s) 0.41 -2.93 0.07; Si(s) 3.93 0.27 -0.02"}}, "run_times": ["a search for a fragment's poses with the learned potential PET-MAD (88 atoms): 650 s on 16 vCPUs (AMD EPYC).", "a search for a step's saddles with the learned potential PET-MAD (88 atoms): 821 s on 16 vCPUs (AMD EPYC).", "rev-vdW-DF2 search for a saddle and its ends in our DFT code, with the learned potential PET-MAD choosing the steps (88 atoms): 746 s on 16 vCPUs (Intel Xeon).", "rev-vdW-DF2 relaxation of a slab in our DFT code (84 atoms): 23 s on 16 vCPUs (AMD EPYC).", "rev-vdW-DF2 single point on a slab in our DFT code, with a search for lower electronic states, 3 runs (84 to 88 atoms): 16 to 218 s each on 16 vCPUs (AMD EPYC).", "r²SCAN+rVV10 single point on a slab in our DFT code, with a search for lower electronic states, 2 runs (84 to 88 atoms): 92 to 114 s each on 16 vCPUs (AMD EPYC).", "optB88-vdW single point on a slab in our DFT code, with a search for lower electronic states, 2 runs (84 to 88 atoms): 29 to 74 s each on 16 vCPUs (AMD EPYC, Intel Xeon).", "RPBE single point on a slab in our DFT code, with a search for lower electronic states, 2 runs (84 to 88 atoms): 27 to 41 s each on 16 vCPUs (AMD EPYC).", "searches for saddles and their ends with a learned potential, and not DFT (88 atoms): 20 s on one shared H100.", "rev-vdW-DF2 force constants of an adsorbate by finite differences in our DFT code (88 atoms): 241 s on 16 vCPUs (AMD EPYC)."]}